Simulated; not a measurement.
{"property": "capture of carriers at a defect's level", "host": "Hf₀.₅Zr₀.₅O₂ in hafnia's polar orthorhombic form, with Hf and Zr in alternate (001) planes", "formula": "HfZrO4", "space_group": "Pc", "defect": "Sr on a site of Hf next to Y on a site of Hf", "symbol": "Sr_Hf–Y_Hf", "level": "(-1/-2)", "series": ["Capture at the levels of Sr_Hf–Y_Hf in Hf₀.₅Zr₀.₅O₂ in hafnia's polar orthorhombic form, with Hf and Zr in alternate (001) planes", "Capture at the (-1/-2) level of Sr_Hf in Hf₀.₅Zr₀.₅O₂ in hafnia's polar orthorhombic form, with Hf and Zr in alternate (001) planes, alone and with a neighbouring defect", "Capture at the (-1/-2) level of Y_Hf in Hf₀.₅Zr₀.₅O₂ in hafnia's polar orthorhombic form, with Hf and Zr in alternate (001) planes, alone and with a neighbouring defect"], "method": "Every value is calculated by DFT, and not measured, in our plane-wave PAW DFT code. Each is under its method's name: the screened hybrid HSE06; DD-r²SCAN, which is r²SCAN with a share of 1/ε∞ = 0.205 of unscreened exact exchange; the middle-range hybrid HISS; or plain r²SCAN, whose gap is too narrow. The cell has 144 sites, on r²SCAN's lattice, with one mean-value k-point and smooth cutoffs centred on 510 eV (HSE06 and HISS) and 540 eV (DD-r²SCAN and r²SCAN). Each charge's start came from a search of many sites, shapes and spins in r²SCAN and HSE06, on an earlier build. HSE06 relaxed those starts. To find two states that a downhill path joins, one charge's structure is then given the other charge and relaxed. Each method relaxed both states at those spins, and followed each along the line through the minima, with closed shells kept unpolarised. Lower electronic states were searched for at both minima's structures, and not at the other points. The points take a looser SCF tolerance than the default, which moved a test's energy by under 0.2 meV. Where the carrier leaves its orbital on the defect, the difference of the two curves is extended as a straight line. Levels have Kumagai and Oba's correction (Phys. Rev. B 89, 195205), and count from that method's own band edges. The ions beyond the cell are added, as a second vibration that a point charge displaces, to the relaxation energies, Huang–Rhys factors, light, barriers and cross-sections. Cross-sections follow Alkauskas, Yan and Van de Walle (Phys. Rev. B 90, 075202), on each method's anharmonic curves. All take HSE06's electron–phonon coupling with the bands within 26 meV of the edge, uncorrected for the cell's charge, and a point charge's Sommerfeld factor at HSE06's harmonic mean mass. That analysis is by our own code. There is no spin–orbit coupling, dispersion term, vibrational entropy or narrowing of the gap by vibrations.", "lab_check": {"result": "This kind missed most of the marks that were set before it was compared with measurements. Only its levels passed. The figures are HSE06's, mostly for Si, Ge and GaN, and no gate oxide or silicon nitride was checked.", "levels": "Passed in HSE06 and DD-r²SCAN, and missed in the other two. 55 of 57 were found, and missed by 0.13 eV on average (10% of the gap), and by up to 0.67. DD-r²SCAN's missed by 0.13, HISS's by 0.18 and r²SCAN's by 0.28. Differences within a host missed by 0.14 eV, which is 90% of their mean size, though those over 0.2 eV had the right sign in 93% of pairs. The only three in oxides (Ga₂O₃ and ZnO) were all about 0.4 eV too shallow (34 to 71% of their depth). HSE06's gaps of GaN and AlN are 8% too narrow, and the other hybrids' 5 to 16% too wide. Oxides' gaps may be further off.", "relaxation_energies": "Missed. 20 were too large by 0.17 eV on average (53% of the measured mean), as an offset and not a factor, and the other hybrids' were larger still. In GaN about 0.07 eV of that comes from how the measured ones are defined. Changes within a host were good to 28%, and those over 0.1 eV had the right sign in 96% of pairs. Ten phonon energies were 37% too low, largely as they leave out the ions beyond the cell.", "light": "Missed. All 16 energies were too low, by 0.45 eV on average (17%; DD-r²SCAN's missed by 12% and HISS's by 11%) and by up to 1.3 in ZnO, though changes over 0.2 eV within a host all had the right sign. Ten widths in GaN were within 11% on average, but their order was unreliable.", "cross_sections": "Missed badly. 30 of 44 got a value. The 16 that release under three times their relaxation energy were off by a median factor of 10, and by up to 10⁵. The other 14 were off by a median factor of about 6,000, and by up to 10¹⁰ or more, nearly all too low, as were all 7 at attractive centres.", "barriers": "Missed. The cross-sections' own had a value for only 11, which missed by 0.02 eV on average, or as much as their size. Of the 16 classical barriers on the curves, 8 were under 0.1 eV, and the rest were 0.12 to 2.3 eV. So a high barrier or a small cross-section here doesn't show that the real capture is slow."}, "known_error": "A random sample, of 69 levels of 25 defects, was repeated in HSE06 in a cell about twice as large, at one k-point. In gaps over 2 eV the levels moved by 0.3% of the gap on average, the relaxation energies by 1.5% of their mean and the barriers by 5% of theirs. In narrower gaps those were 1.3%, 7% and 27%, the last mostly in a few cases. Cross-sections typically moved under twofold, but at worst by over 10⁵ (in Ge). By the later, fuller set of those repeats, about one in nine distances between the minima, and one in seven Huang–Rhys factors, moved by 10% or more. Searching 26 crossings in all coordinates changed their barriers by about 20% of their mean, and lowered 5 by over 0.1 eV. In a small cell, VASP's HSE06 repeated 172 sums of the two relaxation energies to 0.3% of their mean in the wider gaps, and to 0.5% in the narrower. In one more it ended in another electronic state, and was 55% higher. A barrier that rests on an extended curve is rough. Searching 61 defects again, with three times the random moves, found a lower state at 7 of their 183 stable charges (4%).", "definitions": "Q is the mass-weighted distance along the straight line from the higher charge's minimum (x = 0) to the lower's (x = 1). A charge's relaxation energy is its energy at the other's structure above its own minimum. Its phonon energy is from the cell's curvature along Q about that minimum, and its Huang–Rhys factor counts the phonons in its relaxation. A barrier on the curves is the least classical energy at which the two states meet, with the carrier at its band's edge. Tunnelling or a crossing off the line can make a real activation energy far lower, and a repulsive centre's field adds to it. Marcus's is (released − λ)²/4λ, for the mean relaxation energy λ, where the two are within twofold. A capture is inverted if it releases more than the final charge's relaxation energy. Light's energies are vertical ones, between the level and that band's edge. They're given where they lie in the gap and both charges keep the carrier on the defect, and don't show that it glows. A width is at half height, for a Gaussian. It takes one vibration along the line for all those in the cell, and so is narrower than they would give wherever soft and stiff ones both take part. A cross-section is for direct capture by many phonons alone, into one final structure, and is the coefficient over √(3kT/m), with the density-of-states mass. It leaves out capture through excited or hydrogen-like states, other vibrations, Auger capture and light, so a real one can be far larger. The carrier is taken to be in its band, though many oxides trap holes by themselves. A host's atom between the sites, with an empty site beside it, has sometimes just swung aside by about 1 Å, with its bonds whole. A small v is a vacancy.", "notes_with_values_in_HSE06_unless_they_name_another_method": ["In this host HSE06 traps a hole with no defect, about 0.35 eV from its band's edge. So a defect binds one only by as much as its level is deeper than that.", "Some of these results are doubtful; see the notes after them."], "band_gap_eV": {"HSE06": 5.62, "DD-r²SCAN": 6.33, "HISS": 6.49, "r²SCAN": 4.47}, "level_above_valence_band_eV": {"HSE06": 1.66, "DD-r²SCAN": 1.83, "HISS": 2.21, "r²SCAN": 0.65}, "distance_between_the_minima_u½Å": {"HSE06": 3.89, "DD-r²SCAN": 3.98, "HISS": 4.1, "r²SCAN": 4.03}, "longest_move_of_an_atom_Å": {"HSE06": 0.37, "DD-r²SCAN": 0.37, "HISS": 0.37, "r²SCAN": 0.39}, "part_of_each_relaxation_energy_from_ions_beyond_the_cell_eV": 0.29, "states": [{"charge": -1, "net_spin_μB": 0, "structure_in_HSE06": "One Sr lies on a 7-fold site of Hf, with 8 O at 2.33 to 2.99 Å. One Y lies 0.44 Å from a 7-fold site of Hf, with 8 O at 2.10 to 2.59 Å. Those two atoms are 3.70 Å apart. Of the host's other atoms, these have drawn together: O–O from 2.54 to 1.46 Å.", "relaxation_energy_eV": {"HSE06": 2.37, "DD-r²SCAN": 2.44, "HISS": 3.12, "r²SCAN": 1.25}, "phonon_energy_meV": {"HSE06": 63, "DD-r²SCAN": 62, "HISS": 67, "r²SCAN": 56}, "Huang_Rhys_factor": {"HSE06": 37.0, "DD-r²SCAN": 38.0, "HISS": 46.0, "r²SCAN": 21.0}}, {"charge": -2, "net_spin_μB": 1, "structure_in_HSE06": "One Sr lies on a 7-fold site of Hf, with 8 O at 2.31 to 3.10 Å. One Y lies on a 7-fold site of Hf, with 8 O at 2.15 to 2.96 Å. Those two atoms are 3.74 Å apart.", "relaxation_is_a_rough_one_from_an_extended_curve_in": "HSE06 and HISS", "relaxation_energy_eV": {"HSE06": 4.13, "DD-r²SCAN": 4.27, "HISS": 4.55, "r²SCAN": 3.82}, "phonon_energy_meV": {"HSE06": 36, "DD-r²SCAN": 35, "HISS": 35, "r²SCAN": 32}, "Huang_Rhys_factor": {"HSE06": 110.0, "DD-r²SCAN": 120.0, "HISS": 130.0, "r²SCAN": 110.0}}], "electron_capture": {"reaction": "Sr_Hf–Y_Hf(-1) + e⁻ → Sr_Hf–Y_Hf(-2)", "centre": "repulsive", "energy_released_eV": {"HSE06": 3.96, "DD-r²SCAN": 4.5, "HISS": 4.29, "r²SCAN": 3.82}, "barrier_rests_on_an_extended_curve_in": "HSE06, DD-r²SCAN and HISS", "barrier_on_the_curves_eV": {"HSE06": 0.0, "DD-r²SCAN": 0.01, "HISS": 0.0, "r²SCAN": 0.0}, "Marcus's_barrier_eV": {"HSE06": 0.04, "DD-r²SCAN": 0.1, "HISS": 0.01}, "emitted_light_eV": {"DD-r²SCAN": 0.23}, "no_cross_section": "No usable electron–phonon coupling was obtained."}, "hole_capture": {"reaction": "Sr_Hf–Y_Hf(-2) + h⁺ → Sr_Hf–Y_Hf(-1)", "centre": "attractive", "energy_released_eV": {"HSE06": 1.66, "DD-r²SCAN": 1.83, "HISS": 2.21, "r²SCAN": 0.65}, "Marcus's_barrier_eV": {"HSE06": 0.19, "DD-r²SCAN": 0.17, "HISS": 0.17}, "absorbed_light_that_frees_the_carrier_eV": {"DD-r²SCAN": 6.1}, "no_cross_section": "No usable electron–phonon coupling was obtained."}, "agreement_between_methods": {"the_level_lies": {"in the gap's lower half": "HSE06, DD-r²SCAN, HISS and r²SCAN"}, "the_lower_barrier_on_the_curves_is": {"the electron's": "HSE06, DD-r²SCAN, HISS and r²SCAN"}, "the_electron's_capture_is": {"not inverted": "HSE06, HISS and r²SCAN", "inverted": "DD-r²SCAN"}, "the_hole's_capture_is": {"not inverted": "HSE06, DD-r²SCAN, HISS and r²SCAN"}, "range_of_λ_among_the_hybrids_as_percent_of_its_mean": 17}, "atoms_in_HSE06": {"orbital_that_takes_the_carrier": "By Löwdin's projections at x = 0.5 and one k-point, which can make like atoms differ, it has 46% on O4 (mostly p) and 39% on O8 (mostly p), and 3% on the half of the atoms that is furthest from the defect.", "bonds_and_near_distances_that_change_most_Å_from_-1_to_-2": ["O4–O8 1.457 → 2.133", "O13–Y1 2.594 → 2.958", "Zr1–O8 2.518 → 2.166", "O4–Sr1 2.507 → 2.310", "Hf1–O4 2.924 → 3.102", "Hf1–O8 2.307 → 2.191"], "columns": "atom | place at x = 0, in Å from the defect's middle | move to x = 1, in Å | moments at x = 0 and 1, in μB | Bader charges likewise", "nearest_atoms": ["Sr1 | 1.41 -1.19 -0.12 | 0.05 -0.09 0.01 | 0.00 0.04 | 1.61 1.60", "Y1 | -1.41 1.19 0.12 | 0.17 0.10 -0.14 | 0.00 0.00 | 2.25 2.26", "O1 | -2.62 2.46 1.27 | 0.04 -0.04 -0.04 | 0.00 0.00 | -1.38 -1.39", "O2 | -1.96 -0.56 -0.95 | -0.01 0.03 0.03 | 0.00 0.00 | -1.39 -1.39", "O3 | -0.42 0.19 1.81 | -0.04 0.04 -0.01 | 0.00 0.00 | -1.39 -1.38", "O4 | 0.57 1.04 -0.91 | 0.13 -0.29 0.00 | 0.00 0.59 | -0.74 -0.99", "O5 | 0.02 -2.49 1.23 | 0.00 -0.01 0.02 | 0.00 0.00 | -1.37 -1.37", "O6 | -2.75 2.38 -1.39 | 0.00 0.01 -0.02 | 0.00 0.00 | -1.40 -1.39", "O7 | 3.38 -0.23 -1.02 | 0.06 -0.05 0.03 | 0.00 0.00 | -1.37 -1.36", "O8 | 0.12 2.37 -1.29 | -0.07 0.34 -0.12 | 0.00 0.30 | -0.79 -1.21", "O9 | 2.18 -0.31 2.00 | -0.02 -0.03 0.02 | 0.00 0.00 | -1.34 -1.34", "O10 | 0.14 2.73 1.22 | 0.02 0.01 -0.01 | 0.00 0.00 | -1.39 -1.40", "O11 | -0.14 -2.50 -1.50 | -0.01 -0.01 0.01 | 0.00 0.00 | -1.38 -1.38", "O12 | 2.73 -2.84 -1.46 | 0.02 -0.03 -0.01 | 0.00 0.00 | -1.39 -1.39", "O13 | -3.04 -0.25 1.53 | -0.07 -0.07 0.08 | 0.00 0.00 | -1.41 -1.39", "Zr1 | -1.50 3.71 -2.67 | 0.07 -0.03 0.01 | 0.00 0.02 | 2.72 2.73", "Hf1 | 1.61 3.64 -0.06 | -0.05 -0.01 -0.05 | 0.00 0.00 | 2.77 2.78"]}, "curves_in_HSE06": {"columns": "x | Q in u½Å | the cell's energy in eV above its own minimum, of Sr_Hf–Y_Hf(-1) | of Sr_Hf–Y_Hf(-2). Brackets mark a point that the curve leaves out, as one charge's electrons are changing their state there or before it, and a dash one that wasn't obtained.", "points": ["-0.47 | -1.82 | 2.663 | –", "-0.37 | -1.43 | 1.450 | –", "-0.26 | -1.01 | 0.630 | –", "-0.18 | -0.68 | 0.257 | (4.376)", "0.00 | 0.00 | 0.000 | (3.818)", "0.25 | 0.97 | 0.325 | 1.985", "0.50 | 1.95 | 0.998 | 0.758", "0.75 | 2.92 | 1.660 | 0.165", "1.00 | 3.89 | 2.083 | 0.000", "1.22 | 4.76 | (2.297) | 0.107", "1.54 | 5.99 | (2.569) | 0.556", "1.89 | 7.35 | – | 1.415", "2.20 | 8.55 | – | 2.704"]}, "host_crystal": {"primitive_cell_Å": ["0.0000 5.0511 0.0000", "-0.0077 0.0000 5.0781", "5.2654 0.0000 -0.0080"], "supercell_matrix": [[-2, 1, -1], [1, -2, -1], [-1, -2, 1]], "nearest_image_Å": 12.5, "means_over_directions_in_r²SCAN": {"optical_permittivity": 4.88, "static_permittivity": 23.6, "mean_longitudinal_optical_phonon_meV": 83}, "masses_of_one_band_and_valley_in_HSE06": {"electron": {"density_of_states": 1.8, "harmonic_mean": 1.8}, "hole": {"density_of_states": 2.5, "harmonic_mean": 1.7}}}, "notes_on_the_results": {"notes_with_values_in_HSE06_unless_they_name_another_method": ["At the other charge's structure Sr_Hf–Y_Hf(-1) has a lower electronic state than the one whose values are given: by 0.61 eV in HSE06 (net spin 2 μB), 0.77 eV in DD-r²SCAN (net spin 2 μB), 0.97 eV in HISS (net spin 2 μB) and 0.41 eV in r²SCAN (net spin 2 μB).", "Sr_Hf–Y_Hf(-2) is never the lowest charge (a negative U), by at least 0.19 eV: -1 and -3 are equal at 1.47 eV from the valence band's edge.", "In the search for starts this pair at -2 lay above its separated parts at every Fermi level, so there it isn't bound, and would last only while they can't move.", "In r²SCAN the relaxation energy of Sr_Hf–Y_Hf(-1) is from a calculated point that the curves leave out, where the carrier has partly spread. The extended curve passes above it, at 1.48 eV, since the spreading lowers that point and the extension can overshoot."]}, "run_times": ["HSE06 relaxation and search for lower electronic states in our DFT code, 3 runs (144 atoms): 28 to 45 s each on one H100.", "HSE06 in our DFT code: both charges' relaxations, the points of both curves, and the searches for lower electronic states (144 atoms): 296 s on one H100.", "HSE06 relaxation of the perfect supercell, and band edges in the primitive cell, in our DFT code (144 atoms): 24 s on one H200.", "HSE06 electron–phonon couplings with the band edges in our DFT code (144 atoms): 65 s on one H100.", "DD-r²SCAN in our DFT code: both charges' relaxations, the points of both curves, and the searches for lower electronic states (144 atoms): 333 s on one H100.", "DD-r²SCAN relaxation of the perfect supercell, and band edges in the primitive cell, in our DFT code (144 atoms): 24 s on one H200.", "HISS in our DFT code: both charges' relaxations, the points of both curves, and the searches for lower electronic states (144 atoms): 357 s on one H100.", "HISS relaxation of the perfect supercell, and band edges in the primitive cell, in our DFT code (144 atoms): 34 s on one H200.", "r²SCAN in our DFT code: both charges' relaxations, the points of both curves, and the searches for lower electronic states (144 atoms): 1,338 s on 32 vCPUs (AMD EPYC 9755).", "r²SCAN relaxation of the perfect supercell, and band edges in the primitive cell, in our DFT code (144 atoms): 17 s on 32 vCPUs (AMD EPYC)."]}